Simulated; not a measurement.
{"formula": "Pm2O3", "space_group": "C2/m", "property": "large polarons", "method": {"name": "r²SCAN, by Fröhlich's model and Feynman's solution of it, from the band masses, the Born charges and the vibrations at Γ", "program": "our DFT code", "known_error": "In our tests on six simple semiconductors and halides, the electrons' coupling lay within 20% of the value that follows from measurements in five (listed by Devreese, arXiv:cond-mat/0004497) and was half of it in CuCl (whose measured phonon we took from memory), and holes, edges of d or f bands and compounds of Pb, Bi or Po weren't tested; none of those tests used our PAW files with 4f in the core."}, "notes": ["With 4f held in the core, the band edges are those of the other electrons, and the real crystal may have a 4f level between them.", "Masses are in electron masses, at the polar phonons' energy from each band edge, and α is the Fröhlich coupling. The model leaves out short-range forces, which can trap a carrier whatever its α.", "Here k is in the reciprocal vectors of the cell that is given.", "The remaining notes are on the crystal's structure and ground state.", "Pm is calculated as trivalent, with its 4f electrons held in the core, so their moment and levels are left out. Its PAW file is pslibrary's, regenerated with an added f projector that was set by agreement with VASP.", "The gap in r²SCAN is usually too narrow, but the 4f levels that are left out, above all Pr's and Tb's, can really lie inside a wide gap, and make the real one narrower still."], "caution": "The crystal's structure or ground state is in some doubt; see the notes after the results.", "values": {"electron_frohlich_coupling": 3.45, "electron_polaron_binding_meV": 202, "electron_polaron_mass_m_e": 2.9, "hole_frohlich_coupling": null, "hole_polaron_binding_meV": null, "hole_polaron_mass_m_e": null, "mean_longitudinal_polar_phonon_meV": 55}, "structure": {"cell": {"a": 14.33, "b": 3.651, "c": 8.932, "beta": 99.88}, "sites": [["Pm", "4i", 0.1348, 0, 0.4883], ["Pm", "4i", 0.1903, 0, 0.1378], ["Pm", "4i", 0.4662, 0, 0.1883], ["O", "2a", 0, 0, 0], ["O", "4i", 0.0266, 0, 0.6557], ["O", "4i", 0.297, 0, 0.3737], ["O", "4i", 0.3247, 0, 0.0273], ["O", "4i", 0.371, 0, 0.7148]], "relaxed_in": "r²SCAN", "starting_structure": "a calculated one from the Open Quantum Materials Database"}, "ground_state": {"method": "r²SCAN", "program": "our DFT code", "energy_above_hull_meV_per_atom": 11, "magnetic_order_without_4f_moments": "none"}, "notes_on_the_results": {"notes": ["ε∞ is 4.28 and ε₀ is 26.6, and 1/ε∞ − 1/ε₀, as a mean over directions, is 0.194. The longitudinal polar modes that screen most lie between 32 and 74 meV.", "Electrons, at the zone-boundary point k = (1, 0, 0): the conductivity mass is 1.2, and α uses ⟨√m⟩² = 1.2. Summed over the polar modes, α is 3.45, and with a mean phonon of 56 meV the length √(ħ/2mω) is 7.5 Å. The polaron is bound by 202 meV, and its mass is 2.9. With the band's anisotropy, the coupling adds to the polaron's mass, to first order, as α = 3.88 would in a round band. By direction and band, the masses run from about 0.68 to 2.4 or more, so one mass stands for them only roughly.", "Holes, at a point near k = (0, 0.52, 0): the conductivity mass is 5.4, and α uses ⟨√m⟩² = 5.6. Summed over the polar modes, α is 7.53, and with a mean phonon of 55 meV the length √(ħ/2mω) is 3.5 Å. The polaron is bound by 493 meV, and its mass is 190. With the band's anisotropy, the coupling adds to the polaron's mass, to first order, as α = 9.86 would in a round band. By direction and band, the masses run from about 2.3 to 22 or more, so one mass stands for them only roughly. The polaron's binding and mass are unsure, since so strongly coupled a carrier may well trap itself and hop, which a large polaron's model doesn't describe. Many carriers would lie further from the edge than the band was followed, so the conductivity mass and the polaron's mass are rough. None of these numbers for the holes counts as a value, since in some directions their band turns back short of the energy at which its mass is fitted, so that the fitted masses jump from one direction to the next, and since in r²SCAN another valley at Γ, or a flat stretch of the band, lies within 0.05 eV of their edge, and the model leaves that out.", "Each band within 0.12 eV of an edge is calculated out to 0.4 Å⁻¹ from it, and interpolated smoothly between the calculated directions. The conductivity mass is from the carriers' mean squared speed in those bands, by Boltzmann's weights. Their kT is set to two fifths of the phonons' energy, so that a parabolic band's current would be carried at that energy.", "For the coupling and the range of masses, a band is taken as a parabola in each direction, which understates α and the polaron's mass where it flattens further out. Where it doesn't reach the phonons' energy, the parabola is fitted where it comes nearest to that, and is rough. In the coupling, a split-off band counts by its Boltzmann factor at 300 K, or is left out if it's over 0.04 eV away and flat in some direction. A polaron's mass is the conductivity mass times the factor that Feynman's whole solution gives for the ellipsoid that best fits its band.", "The remaining notes are on the crystal's structure and ground state.", "The crystal lies 11 meV per atom above another structure of this formula, one from the Materials Project in space group Ia-3."]}, "run_times": {"this_property": ["Our DFT code, r²SCAN DFPT Γ-point phonons, permittivity and Born charges with their ground state (15 atoms, 60 k-points, 80-point k-mesh for the field's response in a reduced basis, 192-point k-mesh for the sum of the electric susceptibility): 10 min on 16 vCPUs (Intel Xeon).", "Our DFT code, r²SCAN single point with band energies, 2 runs (15 atoms, 60 k-points): 12 s (bands at 105 k-points) and 17 s (bands at 196 k-points) on 16 vCPUs (Intel Xeon).", "Our DFT code, r²SCAN single point with band energies, 3 runs (15 atoms, 60 k-points): from 13 s (bands at 5 k-points) to 20 s (bands at 30 k-points) on 4 vCPUs (Intel Xeon), summing to 50 s.", "Together these used 3.0 vCPU-hours."]}}